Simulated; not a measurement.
{"formula": "CaAuSb", "space_group": "R3m", "property": "Bader charges", "method": {"name": "r²SCAN+rVV10, with Bader's analysis of the density", "program": "our DFT code", "known_error": "In our tests on over 100 crystals, our DFT code's and VASP's mean charges of an element differed by 0.01 e in the median, and by about 0.3 e at most, in perchlorates, where our DFT code's match a calculation with all the electrons."}, "notes": ["Sites are numbered by element in the order of the structure's list, and are given only where an element's atoms differ by 0.05 e or more.", "A Bader charge is not an oxidation state: in a salt it's usually smaller, and in an alloy it also counts how the atoms share the space.", "Our own script averages the atoms' charges, and gives any maximum of the density on a bond between two like atoms of a non-metal or metalloid to those atoms.", "Electrons between the atoms, as in an electride, count as an atom's unless the density has a maximum there.", "The values leave out spin–orbit coupling."], "structure": {"cell": {"a": 4.633, "c": 24.812}, "sites": [["Ca", "3a", 0, 0, 0], ["Ca", "3a", 0, 0, 0.1643], ["Au", "3a", 0, 0, 0.2827], ["Au", "3a", 0, 0, 0.7579], ["Sb", "3a", 0, 0, 0.409], ["Sb", "3a", 0, 0, 0.582]], "relaxed_in": "r²SCAN+rVV10", "starting_structure": "a calculated one from the Alexandria database"}, "values": {"mean_charges_e": {"Ca": 1.44, "Au": -0.99, "Sb": -0.45}, "charges_of_unlike_sites_e": {"Au1": -1.02, "Au2": -0.96, "Sb1": -0.33, "Sb2": -0.57}, "mean_basin_volumes_Å3": {"Ca": 14.3, "Au": 29.3, "Sb": 33.2}}, "ground_state": {"method": "r²SCAN+rVV10", "program": "our DFT code", "energy_above_hull_meV_per_atom": 57, "magnetic_order": "none"}, "notes_on_the_results": {"notes": ["The remaining notes are on the crystal's structure and ground state.", "The crystal lies 57 meV per atom above another structure of this formula, one from OQMD in space group P6_3mc.", "Another structure of this formula, a measured one (COD 1510062) in space group P6_3/mmc, lies 46 meV per atom below the crystal."]}, "run_times": {"this_property": ["Our DFT code, r²SCAN+rVV10 single point with Bader charges (6 atoms, 578 k-points): 70 s on 4 vCPUs (Intel Xeon)."]}}